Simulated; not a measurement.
{"material": "amorphous SiO₂/largely crystalline HfO₂ with an oxide layer of 50% Lu and 50% Y", "family": "dipole layers between amorphous silica and largely crystalline hafnia", "design": {"dopant": "Lu", "codopant": "Y", "share": 50}, "added_cations_1e14_per_cm2": {"Lu": 3.63, "Y": 3.63}, "method": "Learned potentials made this structure. NEP89 quenched the two films, and PET-MAD relaxed them, and then, with every mass set to 25 u, melted the middle of the stack at 5000 K, held it at 3200 K for 4.5 ps, cooled it to 1400 K in 9 ps and then to 100 K, and relaxed it. r²SCAN at 500 eV (PAW, Γ point, dipole correction) then relaxed it for up to 12 steps, towards 0.12 eV/Å. Atoms tagged 0 stayed where the potentials put them, and those tagged 2 moved as one body. The undoped stacks' and crystalline oxides' values were calculated beforehand in the DFT code, with the same PAW files. A threshold shift is the vacuum step of a blank, which is the same stack with a layer of HfO₂, less this stack's.", "check_against_measurements": "This method missed its check: for six elements, differences between mean shifts were 0.32 V off, where 0.25 was allowed and predicting no change gives 0.44. That supports a large change's direction, and not its size. The other quantities are unchecked. No measured shift was compared for Lu. Measured with Y alone, in other stacks: −0.14 V for 0.1 nm of its oxide, and −0.22 V for 0.7 nm (Zheng et al., IEEE Transactions on Electron Devices, 2022).", "limits": "There is no silicon channel, gate metal or fixed charge, and the layer was put at the interface by hand. The potentials have no explicit long-range electrostatics. PET-MAD's energies favour large dipoles more than r²SCAN's do, so it probably exaggerates differences between layers. The slab's free faces can set its gap. The melt's height is fixed by an assumed volume for each oxide, which the added thickness mostly repeats.", "note": "This is one small glass. Its step scatters from glass to glass by 0.6 to 1.2 V, depending on the layer, so only the mean of many is a prediction. A state's shares are as the DFT code divides it among the atoms, and another division would give other shares.", "zero_of_the_shifts": "The blank only adds HfO₂ to HfO₂, which should shift nothing, yet its vacuum step lies 0.26 ± 0.05 V from that of the stack with no layer, for an unknown cause. So the zero of these shifts is unsure by about that much, and those from the blank were mostly more negative than the measured ones.", "threshold_shift_of_all_cells_V": {"mean": -0.373, "standard_error": 0.077, "cells": 128, "mean_from_the_stack_with_no_layer": -0.108}, "r2SCAN": {"vacuum_step_hafnia_less_silica_eV": -2.562, "slab_gap_eV": 3.713, "highest_filled_state_shares": {"Si": 0.02, "O": 0.94, "Hf": 0.01, "Lu": 0.03, "Y": 0.01}, "lowest_empty_state_shares": {"Si": 0.0, "O": 0.4, "Hf": 0.6, "Lu": 0.0, "Y": 0.0}, "threshold_shift_V": 0.869, "largest_force_left_eV_per_angstrom": 0.551, "dopants": {"Lu": {"effective_coordination_number": 5.07, "oxygen_bond_angstrom": 2.221, "share_of_its_oxygens_on_Si": 0.47, "share_of_its_oxygens_on_Hf": 0.41}, "Y": {"effective_coordination_number": 4.68, "oxygen_bond_angstrom": 2.24, "share_of_its_oxygens_on_Si": 0.35, "share_of_its_oxygens_on_Hf": 0.55}}, "Si_O_Si_bridges": 43, "oxygens_on_one_Si": 10, "O_O_bonds": 0}, "structure_from_the_learned_potentials": {"cell_angstrom": [10.5, 10.5, 29.0], "elements": "Si O O O O O Si O O O O O Si Si O Si O O O Si O O O Si O Si Si Si O O Si Si O Si Si Si O O O Si Si O Si O O Si O O O O O Si O Si O O O O Si O Si O Si O O O O O O O O O O O O O O O Hf Hf O O O O O Hf Hf Hf Hf O O O O O O O Hf O Hf Hf O Hf O Hf Hf O O O O O Hf O O O O O O Hf O O O Hf O O Hf Hf O Hf O O Hf O Hf Hf O Hf O O O O O O Hf Hf O O Lu O Lu Y O Y O O O O O O Lu Y Lu O O Y", "tags": "11011111001111111000010010000111011000100000100000101010101000101110011111122212122121211121221121222221222111211212211212111112221221221112221111111111111111111111", "positions_angstrom": [[9.3, 2.124, 13.753], [3.383, 7.066, 13.079], [5.498, 1.942, 7.623], [5.483, 10.382, 15.307], [7.399, 8.563, 13.6], [3.686, 7.959, 9.601], [2.564, 6.85, 9.292], [10.471, 1.466, 12.71], [8.62, 5.064, 6.523], [3.021, 6.167, 7.829], [1.809, 0.442, 11.218], [1.203, 5.614, 13.061], [5.138, 8.183, 10.276], [7.231, 4.156, 12.871], [5.96, 3.2, 12.556], [0.23, 6.363, 14.171], [5.808, 6.716, 10.603], [2.45, 4.68, 5.62], [6.457, 4.384, 7.852], [3.416, 8.642, 6.084], [3.221, 0.674, 7.263], [8.051, 5.929, 9.155], [1.993, 8.897, 6.88], [6.089, 3.212, 6.801], [3.549, 4.468, 12.562], [8.752, 9.887, 7.145], [2.376, 6.126, 6.314], [6.188, 8.374, 7.635], [5.011, 3.895, 5.797], [3.85, 1.553, 9.731], [4.423, 3.191, 13.074], [2.976, 1.628, 11.076], [9.232, 0.253, 5.846], [8.693, 8.104, 12.692], [2.682, 5.839, 12.298], [0.744, 7.982, 7.407], [3.233, 3.182, 7.616], [9.786, 8.64, 7.318], [1.12, 7.542, 8.938], [7.53, 5.58, 7.639], [8.826, 3.444, 6.424], [0.48, 1.343, 7.463], [0.002, 1.269, 5.904], [3.533, 9.895, 5.054], [1.802, 2.803, 11.059], [3.462, 3.5, 6.016], [7.404, 2.807, 5.953], [4.726, 8.61, 7.017], [8.807, 0.345, 8.464], [3.287, 2.171, 5.11], [0.011, 5.408, 15.433], [3.953, 1.818, 8.165], [10.208, 2.469, 15.013], [2.821, 0.724, 5.657], [3.863, 1.811, 12.386], [9.991, 2.781, 5.497], [5.062, 9.24, 11.434], [9.069, 2.975, 7.966], [7.395, 6.317, 10.599], [6.768, 6.92, 7.217], [9.789, 1.638, 8.524], [0.836, 6.633, 6.476], [0.651, 1.65, 11.261], [7.237, 9.408, 6.971], [4.31, 3.065, 14.677], [10.106, 1.807, 10.078], [8.18, 1.021, 13.937], [3.229, 7.18, 5.403], [1.272, 0.677, 5.143], [9.936, 9.062, 12.529], [7.494, 5.072, 11.59], [6.179, 8.753, 9.171], [3.902, 0.442, 18.05], [9.252, 5.362, 20.235], [7.09, 2.011, 16.724], [10.194, 5.358, 23.897], [2.137, 5.363, 23.936], [7.705, 3.615, 22.128], [2.608, 2.012, 18.297], [0.989, 0.108, 23.517], [2.321, 1.637, 16.369], [10.231, 3.607, 21.94], [2.138, 8.857, 23.936], [6.808, 4.873, 14.268], [4.938, 5.369, 23.878], [10.147, 0.082, 19.838], [3.569, 8.862, 22.402], [0.079, 3.632, 19.768], [2.75, 5.412, 18.288], [3.769, 8.851, 20.316], [4.94, 1.869, 23.88], [9.332, 7.114, 18.219], [10.231, 7.109, 21.94], [4.98, 7.114, 21.92], [9.073, 1.954, 20.3], [6.922, 6.818, 19.287], [8.822, 5.365, 22.424], [4.107, 5.323, 20.171], [8.821, 1.865, 22.424], [0.989, 7.11, 23.519], [7.707, 7.117, 22.129], [6.23, 0.117, 23.512], [4.939, 8.866, 23.876], [3.59, 0.05, 15.9], [0.99, 3.609, 23.519], [2.451, 0.109, 22.118], [4.979, 3.612, 21.923], [0.695, 9.088, 19.104], [9.229, 3.62, 18.243], [10.088, 9.958, 15.602], [6.231, 3.616, 23.511], [2.894, 5.224, 16.255], [8.638, 0.135, 18.375], [7.379, 5.367, 23.941], [3.679, 1.911, 20.255], [2.453, 3.612, 22.121], [10.194, 8.865, 23.896], [7.845, 8.602, 18.569], [6.799, 3.945, 19.029], [2.14, 1.858, 23.936], [1.372, 6.804, 18.113], [6.231, 7.117, 23.508], [6.188, 1.592, 19.679], [4.098, 3.491, 18.108], [4.998, 7.288, 19.703], [8.108, 5.397, 18.398], [1.421, 3.706, 18.02], [3.57, 1.862, 22.404], [7.381, 1.868, 23.946], [7.703, 0.118, 22.13], [5.092, 3.455, 19.863], [7.378, 8.868, 23.942], [3.569, 5.364, 22.404], [4.782, 0.071, 19.78], [2.45, 7.112, 22.117], [8.821, 8.868, 22.422], [0.987, 1.634, 19.49], [7.692, 8.527, 16.616], [1.301, 5.268, 20.051], [4.978, 0.115, 21.923], [10.198, 1.859, 23.892], [10.229, 0.105, 21.937], [0.19, 7.018, 19.767], [7.814, 2.089, 18.57], [5.236, 7.44, 15.013], [8.238, 7.538, 11.246], [7.217, 6.897, 15.136], [6.026, 9.163, 19.148], [0.736, 9.934, 13.837], [5.034, 9.023, 13.483], [8.984, 8.839, 20.333], [5.836, 3.752, 16.04], [1.025, 7.706, 14.707], [2.449, 5.975, 10.667], [9.215, 6.796, 13.648], [8.659, 3.411, 13.023], [2.699, 8.896, 16.525], [2.952, 9.977, 14.112], [7.7, 0.028, 15.636], [1.3, 3.682, 15.7], [3.225, 7.107, 15.348], [7.073, 5.45, 16.755], [4.183, 6.818, 18.035], [0.57, 8.516, 16.85]]}, "structure_after_r2SCAN": {"cell_angstrom": [10.5, 10.5, 29.0], "elements": "Si O O O O O Si O O O O O Si Si O Si O O O Si O O O Si O Si Si Si O O Si Si O Si Si Si O O O Si Si O Si O O Si O O O O O Si O Si O O O O Si O Si O Si O O O O O O O O O O O O O O O Hf Hf O O O O O Hf Hf Hf Hf O O O O O O O Hf O Hf Hf O Hf O Hf Hf O O O O O Hf O O O O O O Hf O O O Hf O O Hf Hf O Hf O O Hf O Hf Hf O Hf O O O O O O Hf Hf O O Lu O Lu Y O Y O O O O O O Lu Y Lu O O Y", "tags": "11011111001111111000010010000111011000100000100000101010101000101110011111122212122121211121221121222221222111211212211212111112221221221112221111111111111111111111", "positions_angstrom": [[9.465, 2.085, 13.517], [3.564, 6.866, 12.957], [5.498, 1.942, 7.623], [5.86, 10.166, 15.312], [7.908, 8.655, 13.672], [3.706, 7.889, 9.683], [2.575, 6.811, 9.29], [10.578, 1.143, 12.69], [8.62, 5.064, 6.523], [3.021, 6.167, 7.829], [2.01, 0.295, 11.31], [1.421, 5.352, 13.061], [5.164, 8.165, 10.307], [7.645, 4.018, 12.48], [6.245, 3.265, 12.145], [0.492, 6.253, 14.069], [5.926, 6.734, 10.656], [2.45, 4.68, 5.62], [6.457, 4.384, 7.852], [3.416, 8.642, 6.084], [3.221, 0.674, 7.263], [8.134, 6.022, 9.092], [1.993, 8.897, 6.88], [6.089, 3.212, 6.801], [3.78, 4.316, 12.42], [8.752, 9.887, 7.145], [2.376, 6.126, 6.314], [6.188, 8.374, 7.635], [5.011, 3.895, 5.797], [3.886, 1.533, 9.731], [4.797, 3.145, 12.902], [3.139, 1.528, 11.148], [9.232, 0.253, 5.846], [9.039, 8.095, 12.59], [2.851, 5.644, 12.204], [0.744, 7.982, 7.407], [3.233, 3.182, 7.616], [9.786, 8.64, 7.318], [1.143, 7.534, 8.944], [7.53, 5.58, 7.639], [8.826, 3.444, 6.424], [0.48, 1.343, 7.463], [0.002, 1.269, 5.904], [3.533, 9.895, 5.054], [1.915, 2.652, 11.219], [3.462, 3.5, 6.016], [7.404, 2.807, 5.953], [4.726, 8.61, 7.017], [8.807, 0.345, 8.464], [3.287, 2.171, 5.11], [0.157, 5.497, 15.45], [3.953, 1.818, 8.165], [10.305, 2.701, 14.722], [2.821, 0.724, 5.657], [4.156, 1.726, 12.359], [9.991, 2.781, 5.497], [5.138, 9.251, 11.446], [9.069, 2.975, 7.966], [7.532, 6.45, 10.533], [6.768, 6.92, 7.217], [9.789, 1.638, 8.524], [0.836, 6.633, 6.476], [0.79, 1.464, 11.265], [7.237, 9.408, 6.971], [4.99, 3.051, 14.499], [10.296, 1.676, 10.049], [8.15, 1.31, 14.041], [3.229, 7.18, 5.403], [1.272, 0.677, 5.143], [10.345, 8.925, 12.328], [7.868, 5.218, 11.481], [6.173, 8.732, 9.175], [4.267, 0.179, 17.966], [9.706, 5.078, 20.147], [7.722, 1.498, 16.743], [10.721, 5.079, 23.821], [2.664, 5.084, 23.86], [8.232, 3.336, 22.052], [3.031, 1.803, 18.166], [1.516, -0.171, 23.441], [2.708, 1.468, 16.235], [10.758, 3.328, 21.863], [2.665, 8.578, 23.86], [7.557, 4.564, 14.012], [5.465, 5.09, 23.802], [10.672, -0.193, 19.759], [4.096, 8.583, 22.325], [0.532, 3.4, 19.687], [3.162, 5.19, 18.151], [4.243, 8.577, 20.249], [5.467, 1.59, 23.803], [9.752, 6.826, 18.143], [10.758, 6.83, 21.864], [5.506, 6.835, 21.843], [9.571, 1.683, 20.245], [7.358, 6.546, 19.189], [9.349, 5.086, 22.348], [4.592, 5.082, 20.118], [9.348, 1.586, 22.348], [1.516, 6.831, 23.442], [8.234, 6.838, 22.052], [6.757, -0.162, 23.435], [5.465, 8.588, 23.799], [3.953, -0.18, 15.849], [1.517, 3.33, 23.442], [2.978, -0.17, 22.042], [5.506, 3.334, 21.847], [1.15, 8.841, 18.937], [9.68, 3.352, 18.138], [10.459, 9.788, 15.358], [6.758, 3.337, 23.435], [3.033, 5.085, 16.123], [9.144, -0.182, 18.388], [7.905, 5.088, 23.865], [4.136, 1.637, 20.182], [2.98, 3.334, 22.045], [10.721, 8.587, 23.82], [8.303, 8.344, 18.52], [7.277, 3.651, 19.008], [2.667, 1.58, 23.86], [1.773, 6.584, 18.022], [6.758, 6.838, 23.432], [6.616, 1.304, 19.597], [4.432, 3.292, 18.09], [5.443, 7.014, 19.602], [8.52, 5.112, 18.302], [1.794, 3.485, 17.961], [4.097, 1.583, 22.328], [7.908, 1.59, 23.87], [8.23, -0.16, 22.053], [5.518, 3.201, 19.759], [7.905, 8.589, 23.866], [4.096, 5.085, 22.328], [5.207, -0.195, 19.674], [2.977, 6.833, 22.04], [9.348, 8.589, 22.346], [1.45, 1.381, 19.394], [8.189, 8.211, 16.554], [1.764, 5.033, 19.964], [5.505, -0.164, 21.846], [10.725, 1.58, 23.816], [10.756, -0.173, 21.861], [0.623, 6.783, 19.669], [8.288, 1.784, 18.582], [5.704, 7.136, 14.753], [8.307, 7.71, 11.198], [7.685, 6.608, 15.046], [6.455, 8.902, 19.007], [1.255, 9.68, 13.626], [5.524, 8.939, 13.452], [9.517, 8.502, 20.261], [6.893, 3.153, 15.532], [1.376, 7.569, 14.503], [2.482, 5.838, 10.611], [9.515, 6.714, 13.46], [8.981, 3.114, 12.341], [3.035, 8.638, 16.369], [3.427, 9.773, 14.016], [8.246, -0.312, 15.448], [1.377, 3.648, 15.744], [3.641, 6.877, 15.144], [7.572, 5.056, 16.584], [4.614, 6.57, 17.931], [0.887, 8.2, 16.682]]}, "run_times": ["melt and quench of 2 cells with the learned potential PET-MAD, 64 runs (164 atoms): 2,047 to 5,212 s each on 4 vCPUs (AMD EPYC, Intel Xeon).", "r²SCAN relaxation, 128 runs (164 atoms): 135 to 1,045 s each on 16 vCPUs (AMD EPYC, Intel Xeon).", "HSE06 single point, 4 runs (164 atoms): 810 to 1,024 s each on 16 vCPUs (Intel Xeon)."]}